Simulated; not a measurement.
{"formula": "K4CdPd3O8", "space_group": "C2/m", "property": "refractive index and optical absorption", "method": {"name": "r²SCAN by independent particles, moved to HSE06's gap, without excitons, local fields, phonons or spin–orbit coupling", "program": "dft", "known_error": "In our tests on 54 crystals with direct gaps over 1.2 eV, it missed the refractive index measured below the gap by 3% on average, while Abbe numbers were about a quarter too high, and absorption near the edge was often only half the measured."}, "notes": ["The onsets share the error of HSE06's gap. We have no test on such crystals, and in our tests on nine compounds of Pd, Pt or Ir without moments, none an oxide, fluoride or chloride, HSE06 missed the measured gap by 0.3 eV on average, either way.", "Coordinates of k are in the reciprocal axes of the conventional cell.", "The remaining notes are on the crystal's structure and ground state.", "The gap of an oxide of Zn, Cd, In or tetravalent Sn in r²SCAN is often half the real one."], "caution": "Some of these results are doubtful; see the notes after them.", "values": {"refractive_index_at_long_wavelengths": 2.37, "electronic_permittivity": 5.62, "refractive_index_at_589_nm": 2.61, "refractive_index_at_589_nm_by_polarisation": {"perpendicular to the ab plane": 2.18, "along b": 2.65, "along a": 2.95}, "birefringence_at_long_wavelengths": 0.472, "birefringence_at_589_nm": 0.769, "abbe_number": null, "onset_of_direct_absorption_at_1_per_μm_eV": 2.43, "onset_above_band_gap_eV": 0.52, "onset_of_direct_absorption_at_10_per_μm_eV": 2.78, "direct_absorption_at_589_nm_per_μm": 0, "efficiency_of_an_ideal_solar_cell_0.5_μm_thick_by_direct_absorption_percent": 10.9}, "structure": {"cell": {"a": 12.216, "b": 6.338, "c": 6.737, "beta": 120.95}, "sites": [["K", "2a", 0, 0, 0], ["K", "2b", 0, 0.5, 0], ["K", "4e", 0.25, 0.25, 0], ["Cd", "2c", 0, 0, 0.5], ["Pd", "2d", 0, 0.5, 0.5], ["Pd", "4f", 0.25, 0.25, 0.5], ["O", "4i", 0.2313, 0, 0.2936], ["O", "4i", 0.2454, 0, 0.6907], ["O", "8j", 0.0548, 0.2709, 0.357]], "relaxed_in": "r²SCAN", "starting_structure": "a calculated one from the Alexandria database"}, "ground_state": {"method": "r²SCAN", "program": "dft", "energy_above_hull_meV_per_atom": 37, "magnetic_order": "none"}, "notes_on_the_results": {"notes": ["Every transition is moved up by 1.26 eV, which makes the least direct gap 2.28 eV, as in HSE06. The band gap in HSE06 is 1.91 eV, and without phonons nothing is absorbed between the two. The calculated cell is nearly 2 copies of a smaller one, whose bands it folds together, so the least direct gap here may be an indirect gap of that smaller cell.", "The transition across r²SCAN's least direct gap, at a point near k = (0.3, 0, 0.08) in this cell's folded zone, is forbidden or nearly so: its Kane energy 2|p|²/m is under 0.01 eV. No transition at that point up to 3.0 eV higher has a mean Kane energy of 1 eV.", "Some polarisation reaches 1 per μm at 2.39 eV, and at 2.79 eV all of them do, a spread of 0.39 eV. The first polarisation lies at 9° from a and the last nearly perpendicular to the ab plane, 90° apart.", "Up to 9 eV, the mean ε₂, smoothed by 0.1 eV, has peaks of 6.6 at 3.4 eV, 6.4 at 4.6 eV and 6.8 at 5.3 eV.", "The mean index rises by 0.3064 from 656 to 486 nm, for an Abbe number of 5.3, which doesn't count, since the crystal absorbs at or near those wavelengths.", "Sunlight (AM1.5G) offers 16.8 mA/cm² above the band gap of 1.91 eV, of which a film 500 nm thick on a mirror, with no reflection at its front, absorbs 7.5 by direct transitions. With only the radiative loss of a perfect absorber with that gap, a film's efficiency would be 10.9%. That is as uncertain as the absorption near the edge.", "The shift exceeds the gap that it corrects, so the strength of the absorption near the edge is uncertain."]}, "run_times": {"this_property": ["HSE06 single point with band energies (16 atoms, 75 k-points, bands at 9 k-points): 51 s on 16 vCPUs (Intel Xeon).", "r²SCAN single point with independent-particle optics (16 atoms, 144 k-points, 143 bands, k·p interpolation between the k-points): 2.4 min on 4 vCPUs (Intel Xeon).", "r²SCAN single point with independent-particle optics (16 atoms, 144 k-points, 1 k-point for the optics, 36 empty bands): 48 s on 4 vCPUs (Intel Xeon).", "Together these used 26 vCPU-minutes."]}}